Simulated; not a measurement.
{"formula": "Rb3NaPb4", "space_group": "Cmcm", "property": "Bader charges", "method": {"name": "r²SCAN, with Bader's analysis of the density", "program": "our DFT code", "known_error": "In our tests on over 100 crystals, our DFT code's and VASP's mean charges of an element differed by 0.01 e in the median, and by about 0.3 e at most, in perchlorates, where our DFT code's match a calculation with all the electrons."}, "notes": ["Sites are numbered by element in the order of the structure's list, and are given only where an element's atoms differ by 0.05 e or more.", "A Bader charge is not an oxidation state: in a salt it's usually smaller, and in an alloy it also counts how the atoms share the space.", "Our own script averages the atoms' charges, and gives any maximum of the density on a bond between two like atoms of a non-metal or metalloid to those atoms.", "The values leave out spin–orbit coupling.", "The remaining notes are on the crystal's structure and ground state.", "Without spin–orbit coupling, the gap in r²SCAN of a compound of Pb, Bi or Po can be far wider than the real one, as it is in PbTe and Bi₂Te₃."], "values": {"mean_charges_e": {"Rb": 0.73, "Na": 0.77, "Pb": -0.74}, "charges_of_unlike_sites_e": {"Pb1": -0.69, "Pb2": -0.79}, "mean_basin_volumes_Å3": {"Rb": 35.1, "Na": 11.8, "Pb": 54.5}}, "structure": {"cell": {"a": 7.175, "b": 17.062, "c": 10.951}, "sites": [["Rb", "4c", 0, 0.2373, 0.25], ["Rb", "8f", 0, 0.389, 0.552], ["Na", "4a", 0, 0, 0], ["Pb", "8f", 0, 0.1761, 0.6105], ["Pb", "8g", 0.2279, 0.9508, 0.25]], "relaxed_in": "r²SCAN", "starting_structure": "a calculated one, made by putting other elements into a structure from the Materials Project or the Crystallography Open Database and relaxing it with the learned potential PET-OMat"}, "ground_state": {"method": "r²SCAN", "program": "our DFT code", "energy_above_hull_meV_per_atom": 0, "magnetic_order": "none"}, "run_times": {"this_property": ["Our DFT code, r²SCAN single point with Bader charges (16 atoms, 72 k-points): 50 s on 4 vCPUs (Intel Xeon)."]}}